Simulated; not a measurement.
{"formula": "SrAl2SiO6", "space_group": "C2/c", "property": "orbital make-up of the electronic states", "method": {"name": "r²SCAN, with Löwdin's projections of the states", "program": "our DFT code", "known_error": "In our tests on 61 crystals, our DFT code and VASP agreed within 0.05 eV on a centre and 1 point on a share nine times in ten, but another choice of orbitals often changes a share by 10 to 60% of itself, and typically moves a centre by 0.1 eV, or by 0.3 for an early metal's d and 0.7 for a metal's p."}, "notes": ["Our DFT code projects the states on free atoms' orbitals, made orthogonal by Löwdin's method, and our own script averages over energy, so counts and shares are approximate.", "A shell's centre is the mean energy of the middle 80% of its filled states, over all its element's atoms, and its marks are the means around their 10% and 90% points. Its count includes its share of the bonds, so a formally empty shell has one too.", "What a shell has below the lowest energy that is counted, as in the 2s bands of N, O and F, is left out, so its count can be short.", "Energies are from the valence-band top, and states are counted down to −12 eV. A shell may have gaps between its marks, so its centre is a mean and needn't be a level. Weight in a distant band can pull a mark far out, and the centre too.", "The shares of the highest filled and the lowest empty state are means over any states that are degenerate with them. Those within 0.3 eV can differ, since a flatter band nearby can outweigh that state.", "The empty d shell of Sr is projected on for the shares, and not for the counts.", "The d shell of Sr is wide enough to take in part of the neighbours' states, so its weight in the filled states can be too high.", "The remaining notes are on the crystal's structure and ground state.", "The gap in r²SCAN is typically 20 to 30% too narrow, by our tests."], "caution": "Some of these results are doubtful; see the notes after them.", "structure": {"cell": {"a": 10.751, "b": 9.126, "c": 6.198, "beta": 120.54}, "sites": [["Sr", "4e", 0, 0.1914, 0.25], ["Al", "8f", 0.2052, 0.4381, 0.1549], ["Si", "4e", 0, 0.809, 0.25], ["O", "8f", 0.0997, 0.2836, 0.0001], ["O", "8f", 0.1047, 0.0913, 0.6925], ["O", "8f", 0.1773, 0.4396, 0.4146]], "relaxed_in": "r²SCAN", "starting_structure": "a calculated one from the Alexandria database"}, "values": {"filled_shells": {"Al 3p": {"electrons_per_atom": 0.7, "centre_eV": -3.29, "lower_mark_eV": -5.6, "upper_mark_eV": -1.2}, "Si 3p": {"electrons_per_atom": 0.9, "centre_eV": -4.64, "lower_mark_eV": -6.0, "upper_mark_eV": -2.7}, "O 2p": {"electrons_per_atom": 5.2, "centre_eV": -2.51, "lower_mark_eV": -5.6, "upper_mark_eV": -0.6}}, "shares_within_0.3_eV_of_the_valence_band_top_percent": {"O 2p": 96, "Sr 4d": 1, "Al 3p": 1, "the rest": 2}, "shares_within_0.3_eV_of_the_conduction_band_bottom_percent": {"Al 3p": 6, "O 2p": 3, "Sr 4d": 2, "Si 3p": 1, "the rest": 89}, "shares_of_the_highest_filled_state_percent": {"O 2p": 98, "the rest": 1}, "shares_of_the_lowest_empty_state_percent": {"Al 3p": 4, "Sr 4d": 2, "O 2p": 1, "the rest": 93}}, "ground_state": {"method": "r²SCAN", "program": "our DFT code", "energy_above_hull_meV_per_atom": 72, "magnetic_order": "none"}, "notes_on_the_results": {"notes": ["The rest of the states lies in shells that aren't named, such as most elements' outer s, or in no orbital, as between the atoms. At the conduction-band bottom it is so large that the named shells are a poor description. Most metals' empty p shells aren't projected on, so their neighbours' counts and shares take in part of that weight."]}, "run_times": {"this_property": ["Our DFT code, r²SCAN single point with density of states, 2 runs (20 atoms, 80 k-points, 891-point k-mesh for the density of states): 28 to 32 s each on 16 vCPUs (AMD EPYC).", "Of these, the runs added for the analysis of the shells (methods run: r²SCAN) used 7.5 vCPU-minutes.", "Of these, the runs added for the analysis of the band edges (methods run: r²SCAN) used 8.5 vCPU-minutes.", "A calculation may also rest on runs that weren't added for it."]}}